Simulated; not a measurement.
{"formula": "K2Ca3Si3O10", "space_group": "P-1", "property": "elastic stiffness", "method": {"name": "r²SCAN, from the stresses under strains of about 1% with the atoms relaxed, at 0 K", "program": "dft", "known_error": "In our tests of r²SCAN on semiconductors and insulators without moments, the bulk modulus was typically 6% from the measured one (167 crystals), and the shear modulus 4%, mostly too high (57)."}, "notes": ["The constants are the independent ones, in Voigt's notation, with x along a and y in the plane of a and b.", "The first three moduli are a polycrystal's, as Hill's means of Reuss's and Voigt's bounds, and they give the sound speeds and the Debye temperature. The hydrostatic bulk modulus is a single crystal's, in the limit of zero pressure. The minimum conductivity is Cahill's estimate of what vibrations alone would carry in the same solid fully disordered, at high temperature, and isn't the crystal's.", "An elastically stable crystal can still have unstable vibrations.", "The remaining notes are on the crystal's structure and ground state.", "The gap in r²SCAN is typically 20 to 30% too narrow, by our tests."], "caution": "Some of these results are doubtful; see the notes after them.", "values": {"bulk_modulus_GPa": 60.6, "shear_modulus_GPa": 43.7, "young_modulus_GPa": 106, "poisson_ratio": 0.21, "elastically_stable": true, "elastic_constants_GPa": {"C11": 164, "C12": 45.0, "C13": 41.2, "C22": 146, "C23": 29.3, "C33": 104, "C44": 49.9, "C55": 42.8, "C66": 46.7, "C14": -7.1, "C15": -5.2, "C16": -8.8, "C24": -18.3, "C25": -12.0, "C26": -12.8, "C34": -16.9, "C35": -14.8, "C36": -19.8, "C45": -4.7, "C46": -5.2, "C56": -7.9}, "density_g_per_cm3": 3.0, "hydrostatic_bulk_modulus_GPa": 49.5, "bulk_modulus_bounds_GPa": [49.5, 71.6], "shear_modulus_bounds_GPa": [39.7, 47.8], "universal_anisotropy_index": 1.5, "bulk_over_shear_modulus": 1.39, "young_moduli_along_x_y_z_GPa": [139, 120, 71.9], "linear_compressibilities_along_x_y_z_per_TPa": [2.68, 6.36, 11.2], "longitudinal_sound_speed_km_per_s": 6.29, "transverse_sound_speed_km_per_s": 3.82, "mean_sound_speed_km_per_s": 4.22, "debye_temperature_K": 526, "minimum_lattice_thermal_conductivity_W_per_m_K": 1.4}, "structure": {"cell": {"a": 5.665, "b": 7.39, "c": 11.895, "alpha": 85.73, "beta": 80.53, "gamma": 88.41}, "sites": [["K", "2i", 0.1687, 0.4411, 0.3507], ["K", "2i", 0.2787, 0.5401, 0.875], ["Ca", "2i", 0.1726, 0.9713, 0.3609], ["Ca", "2i", 0.2093, 0.7447, 0.1251], ["Ca", "2i", 0.2696, 0.0039, 0.8427], ["Si", "2i", 0.2468, 0.2291, 0.0796], ["Si", "2i", 0.3406, 0.313, 0.6498], ["Si", "2i", 0.362, 0.7548, 0.59], ["O", "2i", 0.0812, 0.2386, 0.7043], ["O", "2i", 0.1068, 0.2164, 0.9697], ["O", "2i", 0.12, 0.8316, 0.5499], ["O", "2i", 0.1294, 0.07, 0.1751], ["O", "2i", 0.2123, 0.4333, 0.125], ["O", "2i", 0.3247, 0.537, 0.6356], ["O", "2i", 0.4198, 0.2457, 0.5208], ["O", "2i", 0.4647, 0.8537, 0.6862], ["O", "2i", 0.4641, 0.7504, 0.2693], ["O", "2i", 0.4666, 0.8113, 0.9604]], "relaxed_in": "r²SCAN", "starting_structure": "a measured one from the Crystallography Open Database"}, "ground_state": {"method": "r²SCAN", "program": "dft", "energy_above_hull_meV_per_atom": 0, "magnetic_order": "none"}, "notes_on_the_results": {"notes": ["The crystal is so anisotropic that its polycrystal's bulk modulus, and what follows from that, is only a rough guide."]}, "run_times": {"this_property": ["r²SCAN relaxation in a fixed cell for the elastic constants, 13 runs (36 atoms, 40 k-points): from 24 s (4 steps) to 45 s (7 steps) on 16 vCPUs (AMD EPYC), summing to 8.2 min."]}}